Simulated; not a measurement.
{"formula": "Lu5Sn3", "space_group": "P6_3/mcm", "property": "a calculation that gave no result", "of": "relaxed structure and ground state", "method": {"name": "SCAN", "program": "VASP 6.6.1", "in_general": "The crystal is relaxed with density functional theory in VASP, a plane-wave PAW code, using SCAN, a meta-GGA functional, with spin. DFT starts from a learned potential's guess (PET-MAD or PET-OMat) where that lies near the starting structure, and from the starting structure too where the guess goes far. A few collinear magnetic orders are tried wherever a moment survives, and the relaxation keeps the starting symmetry unless such an order lowers it. All this is at 0 K, for perfectly ordered crystals, without zero-point energy, spin–orbit coupling, a Hubbard U or long-range dispersion forces. VASP gives the energies, forces and stresses, and our own optimiser moves the atoms and the cell, with the stress corrected for the finite cutoff."}, "notes": ["Its times may leave out other runs that it had begun."], "structure": {"relaxed_in": null, "starting_structure": "a calculated one from the Materials Project", "before_relaxation": {"space_group": "P6_3/mcm", "cell": {"a": 8.708, "c": 6.368}, "sites": [["Lu", "4d", "1/3", "2/3", 0], ["Lu", "6g", 0.2373, 0, 0.25], ["Sn", "6g", 0.6054, 0, 0.25]]}}, "notes_on_the_results": {"notes": ["The electrons did not reach self-consistency."]}, "run_times": {"this_calculation": ["VASP, SCAN single point (16 atoms, 3×3×3 k-mesh, spin-polarised, light settings): 31 min on 16 vCPUs (AMD EPYC).", "The learned potential PET-OMat, finite-difference Hessian to precondition DFT's relaxation (16 atoms): 8 s on 4 vCPUs (AMD EPYC).", "VASP, SCAN relaxation, with its SCF unconverged, 2 runs (16 atoms, 80 k-points): 3.1 to 3.5 h each on 16 vCPUs (AMD EPYC).", "VASP, check of an input that wasn't run, unfinished: 2 s on 16 vCPUs (AMD EPYC).", "Together these used 114 vCPU-hours."]}}